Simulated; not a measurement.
{"formula": "Cu2HgSiTeS3", "space_group": "Cm", "property": "quasiparticle band gap", "method": {"name": "G₀W₀ from r²SCAN with the DFT code's correction for the incomplete basis, without phonons or spin–orbit coupling, but for the values that name the coupling", "program": "The DFT code, with the basis correction from", "known_error": "In our tests on 40 compounds of Cu, G₀W₀ from r²SCAN with the basis correction and the self-energy's diagonal alone missed 26 measured band gaps by 0.3 eV on average (by 14% in the median) and by 0.8 at worst, and was too wide in 6 and too narrow in 20. It lay from 0.19 eV below to 0.78 eV above the 14 measured optical gaps, which excitons can lower, and differed from them by 7% in the median. Spin–orbit coupling was included in those tests."}, "notes": ["For the gap with spin–orbit coupling, each band edge is moved as the coupling moves it in r²SCAN.", "Coordinates of k are in the reciprocal axes of the conventional cell."], "caution": "Some of these results are doubtful; see the notes after them.", "structure": {"cell": {"a": 8.026, "b": 7.975, "c": 6.559, "beta": 125.86}, "sites": [["Cu", "4b", 0, 0.2242, 0], ["Hg", "2a", 0.4974, 0, 0.4831], ["Si", "2a", 0.9566, 0, 0.454], ["Te", "2a", 0.341, 0, 0.7563], ["S", "2a", 0.8876, 0, 0.7272], ["S", "4b", 0.348, 0.2834, 0.2122]], "relaxed_in": "r²SCAN", "starting_structure": "a calculated one from the Open Quantum Materials Database"}, "values": {"band_gap_eV": 1.19, "gap_type": "direct, or nearly so", "valence_top_at": "Γ", "conduction_bottom_at": "Γ", "least_direct_gap_eV": 1.19, "numerical_error_eV": 0.25, "quasiparticle_weight_at_valence_top": 0.71, "quasiparticle_weight_at_conduction_bottom": 0.76, "gap_between_the_same_states_in_r²SCAN_eV": 0.53, "gap_between_the_same_states_with_bare_exchange_eV": 7.8, "band_gap_with_spin_orbit_eV": 1.17, "least_direct_gap_with_spin_orbit_eV": 1.17}, "ground_state": {"method": "r²SCAN", "program": "dft", "energy_above_hull_meV_per_atom": 91, "band_gap_eV": 0.52, "band_gap_with_spin_orbit_eV": 0.52, "magnetic_order": "none"}, "notes_on_the_results": {"notes": ["Other k-points, in another valley or along a flat band, lie so near an edge in energy that whether the gap is direct is too close to tell. Taken at face value, the valence band is about as high at the zone-boundary point k = (1, 0, −0.5) as at Γ.", "In r²SCAN the valence-band top is at a point near k = (0.82, 0, −0.3), where G₀W₀'s band is too near its own top to tell which is higher.", "On 96 k-points, with the screening and the empty bands cut off at 100 eV, G₀W₀'s gap is an unconverged 0.91 eV between the final edge states. Extrapolating the mesh, from 32 and 96 points, changes that by +0.05 eV. The DFT code's own correction for the incomplete basis, taken from two further runs on that finer mesh, one without it and one with it and with the program's own choice of bands and screening cutoff, changes it by +0.22 eV. The numerical error is about ±0.25 eV, mostly from the basis. The basis's share of that error isn't measured for this crystal, but is taken as 40% of the correction, and at least 0.25 eV.", "The compact d levels of Cu converge very slowly with the basis in GW, so where they form a band edge, the gap rests on the DFT code's correction for that basis, and may be off by a few tenths of an eV.", "Spin–orbit coupling changes r²SCAN's gap by under 0.02 eV.", "With the coupling, r²SCAN's least direct gap is 0.53 eV. Its bands are taken not to be inverted, since the states on the gap's two sides don't exchange their weights on the elements.", "As is usual, this G₀W₀ takes only the self-energy's diagonal, and linearises the quasiparticle equation. The weights Z are from the runs without the basis correction.", "The DFT code gives the quasiparticle levels and their correction for the basis, and our own scripts extrapolate them in k-points and interpolate them onto a denser mesh of k-points."]}, "run_times": {"this_property": ["G₀W₀@r²SCAN quasiparticle energies with their ground state (8 atoms, 32 k-points, 434 bands, 100 eV screening cutoff): 38 s on 4 vCPUs (AMD EPYC).", "G₀W₀@r²SCAN quasiparticle energies with their ground state (8 atoms, 96 k-points, 434 bands, 100 eV screening cutoff): 61 s on 16 vCPUs (AMD EPYC).", "r²SCAN single point with band energies, 3 runs (8 atoms): from 13 s (128 k-points, bands at 27 k-points) to 18 s (80 k-points, bands at 9 k-points) on 4 vCPUs (AMD EPYC), summing to 44 s.", "G₀W₀@r²SCAN quasiparticle energies without the basis correction, with their ground state (8 atoms, 96 k-points, 434 bands, 100 eV screening cutoff): 11 min on 4 vCPUs (Intel Xeon).", "G₀W₀@r²SCAN quasiparticle energies with the basis correction, with their ground state (8 atoms, 96 k-points, 274 bands, 100 eV screening cutoff): 9.8 min on 4 vCPUs (Intel Xeon).", "r²SCAN+SOC single point with band energies, 2 runs (8 atoms, 80 k-points): 11 s (bands at 9 k-points) and 14 s (with a search for the band edges over many further k-points) on 16 vCPUs (AMD EPYC).", "Together these used 1.9 vCPU-hours."]}}